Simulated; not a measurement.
{"material": "amorphous Hf₅₅Ti₃₀Y₁₅ oxide", "nominal_atomic_percent": {"Hf": 18.8, "O": 65.81, "Ti": 10.26, "Y": 5.13}, "how_its_cells_were_made": "The learned potential PET-MAD-S 1.6 cooled 6 melts of about 101 atoms (starting temperature 4100 to 4400 K) at 89 to 97 K/ps, with its pressure corrected to DFT's, to 45% of their starting temperature, and then to 300 K in a few ps. VASP, in r²SCAN+rVV10 without spin, then relaxed each glass's atoms and volume at 0 K. Springs kept the hot anions from pairing. So fast a quench leaves more disorder than a real glass has, and the composition may really crystallise or unmix.", "cell": "Number 4 of 6. One cell's values scatter about the glass's.", "atoms_in_the_cell": {"Hf": 19, "O": 66, "Ti": 11, "Y": 4}, "structure": {"method": "A learned potential's quench, last relaxed in r²SCAN+rVV10 by our DFT code.", "cubic_cell_side_angstrom": 10.646, "positions_angstrom": {"Hf": [[5.84, 4.41, 6.98], [10.55, 1.72, 3.18], [2.41, 10.59, 5.21], [0.34, 4.87, 4.21], [6.61, 3.65, 10.09], [6.04, 0.95, 4.99], [9.06, 4.13, 6.9], [7.3, 0.97, 1.32], [1.79, 5.01, 1.43], [1.03, 2.58, 7.02], [8.83, 7.33, 6.25], [7.33, 7.01, 9.23], [3.55, 4.49, 9.45], [10.11, 9.31, 0.65], [7.95, 1.31, 8.09], [5.82, 9.19, 7.09], [3.7, 3.44, 4.76], [4.17, 2.73, 1.72], [0.27, 9.86, 7.9]], "O": [[4.9, 4.7, 0.46], [3.99, 5.02, 7.59], [8.77, 5.8, 8.06], [3.16, 4.04, 2.88], [0.5, 0.44, 1.45], [2.04, 5.8, 10.13], [9.32, 0.31, 3.72], [2.84, 9.43, 3.53], [10.21, 7.97, 7.58], [6.81, 9.72, 5.38], [7.09, 7.51, 7.21], [3.61, 9.14, 0.85], [7.69, 1.82, 10.02], [2.4, 3.07, 8.52], [9.08, 7.55, 10.39], [2.07, 6.69, 7.48], [4.63, 2.02, 3.62], [10.54, 2.98, 4.96], [1.33, 8.67, 1.4], [2.65, 1.95, 5.87], [5.82, 10.56, 0.39], [5.98, 7.41, 0.22], [10.39, 3.11, 10.31], [8.07, 4.8, 0.32], [2.02, 9.34, 6.76], [1.76, 0.96, 3.51], [9.08, 5.12, 2.99], [2.72, 7.24, 4.86], [10.31, 10.49, 9.71], [5.98, 4.91, 2.88], [8.92, 10.29, 7.44], [2.07, 4.61, 5.41], [0.35, 0.41, 5.96], [9.66, 7.95, 2.33], [4.36, 7.74, 6.81], [9.73, 2.25, 7.56], [10.52, 5.54, 0.79], [6.2, 5.38, 8.87], [4.82, 7.44, 3.06], [4.35, 10.6, 5.81], [5.17, 2.67, 6.15], [1.36, 6.16, 3.08], [7.41, 4.59, 5.6], [9.81, 5.71, 5.55], [0.48, 3.61, 2.39], [7.41, 3.35, 7.95], [3.89, 7.53, 9.51], [3.26, 6.53, 1.47], [4.19, 9.83, 8.57], [3.12, 1.05, 1.08], [1.45, 8.49, 9.35], [7.3, 6.85, 2.16], [6.61, 8.94, 9.01], [7.88, 1.49, 5.76], [1.61, 0.85, 8.22], [6.07, 2.6, 1.17], [7.51, 7.09, 4.62], [9.32, 8.9, 5.12], [8.39, 9.94, 1.3], [6.17, 0.58, 7.54], [4.98, 2.98, 9.03], [8.92, 2.27, 1.94], [2.63, 3.41, 0.42], [4.71, 5.11, 5.3], [6.66, 0.38, 3.15], [0.32, 4.42, 7.53]], "Ti": [[9.18, 0.07, 5.55], [2.57, 7.78, 0.09], [2.99, 7.56, 3.16], [3.01, 8.28, 7.96], [3.21, 6.09, 6.16], [7.41, 5.47, 3.85], [9.01, 6.56, 1.5], [5.42, 6.29, 1.71], [2.25, 10.35, 1.97], [9.54, 3.8, 1.01], [5.17, 9.15, 10.25]], "Y": [[1.31, 1.66, 10.24], [4.03, 1.36, 7.8], [0.24, 6.26, 8.81], [7.78, 8.95, 3.37]]}}, "density": {"method": "The volume that VASP's r²SCAN+rVV10 gave after the learned potential's quench.", "known_error": "It was 4% from the measured density (root mean square) in 45 oxide glasses and dense films.", "g_per_cm3": 7.33}, "thermal_conductivity": {"method": "Calculated by the harmonic theory of Allen and Feldman, in r²SCAN+rVV10 without spin, by our plane-wave PAW DFT code. That relaxed the cell's atoms again at its volume, to 0.003 eV/Å, and found its force constants by perturbation theory, at 500 eV and Γ. They were interpolated to 4×4×4 wavevectors, with the long-ranged forces of the Born charges. A mode's diffusivity sums its couplings to the others by the heat flux, and we gave that sum's delta function a Gaussian's standard deviation of 1.2 meV, which is four spacings of the lower half of the modes. The modes have Bose–Einstein statistics, and the structure is frozen at every temperature. Anharmonicity, the long free paths of sound waves, any electrons' heat and a film's interfaces are left out.", "known_error": "It usually reads low, and it failed its check on films. For about 55 bulk oxide glasses at room temperature, it gave a median 0.8 of the measured value, and 0.65 to 1.1 for eight in ten. About a quarter of those were measured as diffusivities, which we multiplied by our own heat capacities. For 19 oxide and nitride films the median was 0.8 too, but that range was 0.5 to 1.6, and it predicted the changes between one laboratory's films no better than assuming none. In–Zn and In–Ga–Zn oxides read 0.45 to 0.75, and no oxide of Hf or Zr could be checked. Other temperatures are nearly unchecked, and the cold values can be much lower still, as Si₃N₄'s was at 100 K.", "at_300_k_w_per_m_k": 0.855, "along_x_y_and_z_at_300_k_w_per_m_k": [0.829, 0.843, 0.893], "by_temperature_w_per_m_k": {"100 K": 0.389, "150 K": 0.558, "200 K": 0.689, "250 K": 0.786, "300 K": 0.855, "400 K": 0.943, "500 K": 0.992, "600 K": 1.02}}, "dielectric_response": {"method": "Perturbation theory in r²SCAN+rVV10 by our DFT code, on a shifted 2×2×2 mesh, with the ions' part from the harmonic modes at Γ. One soft mode can dominate that part in a cell.", "known_error": "These weren't themselves checked against measurements. In 356 oxide cells both constants were a median 2% above those of a method in VASP, whose static constant erred by about 25% against measured oxides. That one was 1.6 to 1.8 times too high for five of nine films with much La or Zr, and only 0.4 to 0.6 of the four highest measured constants, those of Nb₂O₅, SrTa₂O₆, LaLuO₃ and a bismuth borate.", "electronic_dielectric_constant": 4.64, "static_dielectric_constant": 22.1, "mean_born_charges_e": {"Hf": 5.14, "O": -2.52, "Ti": 4.8, "Y": 3.92}}, "run_times": ["r²SCAN+rVV10 relaxation, perturbation theory with a field and Allen–Feldman sums in our DFT code (100 atoms): 765 s on 16 vCPUs (AMD EPYC)."]}